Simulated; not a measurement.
{"material": "amorphous HfAl₂O₅", "defect": "Lu in place of Hf", "method": "These results are calculated by density functional theory, in the hybrid HSE06 unless a key names another functional. The film is modelled by 6 periodic cells, with no surface, which were chosen from 8 for a low energy and a wide gap. First the learned potential PET-MAD-S 1.6 quenched them from the melt at about 70 K/ps, with springs to keep hot anions from pairing. r²SCAN then aged each by keeping whichever of over 100 local disturbances lowered it, and r²SCAN+rVV10 relaxed it to zero stress. Plain r²SCAN then relaxed its atoms once more. Each site is a random Hf atom of a cell. The film only relaxes about the defect, and isn't melted or annealed with it, so an impurity that was there during growth may be bonded otherwise. Our plane-wave PAW DFT code relaxed each charge at fixed volume and spin, first in r²SCAN (500 eV) from distorted starts and from the neighbouring charges' structures, and then in HSE06 (450 eV) from the best of those, at the k-point (¼, ¼, ¼), with Γ too for the band edges. Spin–orbit coupling and zero-point motion are left out. Charged cells have Kumagai and Oba's correction, and vertical levels that of Gake et al., both in our own code, with the film's dielectric constants from perturbation theory in r²SCAN, at Γ in one to three of its cells.", "known_error": "In our tests, mostly on vacancies, H and main-group guests in oxides and nitrides, a site's thermodynamic level in HSE06 moved by 0.05 eV in VASP at the same structures (root mean square), by 0.2 in a cell four times as large, and by 0.2 with 60% more starts, which moved a mean of six sites by 0.1. Most hardly moved, and a few by 1 eV or more. Those starts moved HSE06's vertical levels by 0.4 eV, and formation energies in both HSE06 and r²SCAN by 0.2, apart from two sites in Si₃N₄. Where we compared them, HSE06's gaps of such cells lay from about 1.5 eV under measured ones (SiO₂ and AlN) to about 1 over (Nb₂O₅), so whether a level near an edge is in a real film's gap isn't settled.", "check_against_measurements": "In HSE06, eleven vertical levels in amorphous oxides were 0.9 eV from measured absorption, photoemission and detrapping energies (root mean square), which misses our bar of 0.6, though an absorption also has the attraction that these leave out. The error in a change was 1.2 eV, against 2.1 for predicting none. HSE06's thermodynamic levels in two silicate glasses failed against redox potentials in melts: under 80% of pairs were in order, and changes were worse than predicting none. A melt compensates each charge and these cells don't, and the errors follow the defect's charge, by about 1 eV for each unit.", "definitions": "A level is the Fermi level at which two relaxed charges are equal in energy, whatever barrier lies between them. A vertical level keeps the atoms of its first charge, and has no attraction between electron and hole. Each method's edges are its own highest filled and lowest empty levels of the same cell with nothing added. They can be tail states, and they and the film's own traps can lie on the miscoordinated atoms that a fast quench leaves. U is the level at which a charge gains an electron less that at which it loses one. It is given only at sites where every carrier is on or beside the defect, and the spin on the Lu changes in both steps with no bond between anions made or broken, so its mean needn't be the difference of the mean levels. A carrier counts as spread if under about half of it lies in a sphere of 15 atoms' volume. So small a cell can't hold a shallow, hydrogen-like state. A state with no unpaired electron is spin-restricted. Each method has its own state of each charge, which is the lowest that it found, except that one with a spread carrier has to be 0.7 eV lower to count, and one with a carrier trapped elsewhere 0.5 eV. Charges that weren't tried can be lower, as the film itself can trap further carriers. A bond is any contact within 0.45 Å of the covalent radii's sum that no third atom bridges at over 80°. Formation energies have the Fermi level at the method's own valence edge, and exchange atoms with hcp Lu and hcp Hf. They leave out what the glass itself gained, where undoing the defect shows a gain. If the Lu held all the change, its formal valence would be the charge plus 4. An atom's spin or share is that in its Voronoi cell.", "charges_tried": ["0", "−1"], "site": "6 of 6", "place_angstrom": [2.32, 0.38, 2.7], "bonds_of_the_Hf_that_was_there_in_r2scan": "O at 2.01, O at 2.02, O at 2.07, O at 2.10, O at 2.11, O at 2.25 Å", "the_host_cells_atoms_by_number_of_bonds_in_r2scan": {"Al": {"4": 12, "5": 16}, "Hf": {"5": 1, "6": 6, "7": 6, "8": 1}, "O": {"2": 1, "3": 59, "4": 10}}, "structure_before_relaxing_made_from_the_r2scan_host": {"lattice_angstrom": [[10.791, 0.1, -0.042], [0.098, 10.955, 0.252], [-0.041, 0.252, 10.757]], "positions_angstrom": {"Al1": [6.26, 1.24, 0.0], "Al2": [2.2, 8.17, 2.0], "Al3": [8.25, 2.68, 8.55], "Al4": [1.73, 4.39, 8.65], "Al5": [5.03, 7.85, 1.93], "Al6": [6.22, 3.87, 6.17], "Al7": [8.32, 8.06, 10.44], "Al8": [5.21, 2.36, 2.54], "Al9": [2.79, 6.66, 9.93], "Al10": [5.79, 10.55, 2.61], "Al11": [7.37, 8.32, 4.0], "Al12": [9.44, 3.88, 0.47], "Al13": [7.8, 1.38, 5.52], "Al14": [8.97, 5.98, 2.09], "Al15": [10.79, 7.15, 8.44], "Al16": [3.87, 10.4, 11.01], "Al17": [1.21, 5.73, 1.28], "Al18": [8.58, 11.52, 2.58], "Al19": [5.78, 8.23, 9.68], "Al20": [8.44, 5.61, 4.8], "Al21": [10.71, 4.69, 6.47], "Al22": [3.26, 4.06, 3.18], "Al23": [4.01, 8.1, 4.74], "Al24": [6.09, 8.08, 6.47], "Al25": [4.8, 5.66, 8.22], "Al26": [1.66, 9.48, 9.8], "Al27": [0.92, 7.46, 5.62], "Al28": [5.47, 5.59, 3.84], "Hf29": [10.23, 8.89, 2.64], "Hf30": [9.37, 9.44, 5.95], "Hf31": [7.17, 10.64, 8.34], "Hf32": [10.33, 0.57, 7.71], "Hf33": [10.05, 2.88, 3.55], "Hf34": [3.43, 1.25, 8.37], "Hf35": [2.83, 5.14, 5.9], "Hf36": [5.97, 4.76, 0.58], "Hf37": [10.67, 1.09, 0.13], "Hf38": [4.91, 0.54, 5.57], "Hf39": [1.71, 1.91, 5.59], "Hf40": [2.41, 3.09, 0.57], "Hf41": [7.77, 5.65, 8.47], "O42": [0.86, 5.72, 5.5], "O43": [2.72, 6.77, 0.94], "O44": [7.21, 1.45, 9.35], "O45": [5.57, 7.2, 4.8], "O46": [9.09, 5.53, 6.43], "O47": [10.81, 8.14, 6.98], "O48": [5.6, 0.9, 3.52], "O49": [2.68, 7.49, 5.71], "O50": [5.9, 4.79, 9.34], "O51": [7.29, 10.73, 6.12], "O52": [8.58, 4.13, 9.64], "O53": [1.34, 9.62, 2.91], "O54": [8.56, 1.6, 7.09], "O55": [5.67, 6.25, 2.12], "O56": [6.11, 2.66, 1.03], "O57": [10.48, 11.08, 5.95], "O58": [9.45, 4.78, 3.56], "O59": [13.15, 9.38, 0.61], "O60": [-0.23, 8.3, 4.61], "O61": [5.24, 0.49, 7.6], "O62": [3.12, 10.33, 9.27], "O63": [6.23, 6.52, 7.42], "O64": [3.43, 2.3, 2.33], "O65": [1.74, 5.21, 10.32], "O66": [4.63, 0.95, 10.21], "O67": [6.18, 8.89, 2.85], "O68": [10.48, 3.11, 5.49], "O69": [4.88, 9.38, 5.66], "O70": [2.99, 0.43, 4.6], "O71": [7.94, 4.74, 1.31], "O72": [0.72, 7.22, 2.28], "O73": [6.04, 8.93, 8.05], "O74": [3.65, 8.19, 3.02], "O75": [0.9, 1.64, 3.52], "O76": [6.84, 4.92, 4.86], "O77": [8.54, 1.55, 3.9], "O78": [2.66, 2.94, 9.29], "O79": [6.27, 2.23, 5.59], "O80": [9.27, 2.2, 1.54], "O81": [0.21, 5.32, 8.19], "O82": [8.55, 9.76, 3.69], "O83": [9.18, 7.19, 9.13], "O84": [7.08, 11.22, 1.61], "O85": [5.12, 3.91, 3.25], "O86": [10.29, 5.37, 1.04], "O87": [3.62, 1.88, 6.47], "O88": [7.38, 3.86, 7.48], "O89": [9.89, 10.69, 1.68], "O90": [5.02, 8.71, 0.38], "O91": [1.57, 3.71, 6.96], "O92": [3.66, 5.63, 4.08], "O93": [1.4, 7.78, 9.37], "O94": [8.26, 6.88, 3.54], "O95": [2.59, 3.49, 4.71], "O96": [9.1, 9.95, 7.92], "O97": [0.3, 10.55, 9.79], "O98": [7.71, 8.2, 5.74], "O99": [4.42, 7.06, 9.39], "O100": [9.05, 7.74, 1.29], "O101": [0.27, 3.23, 10.95], "O102": [1.8, 1.01, 0.75], "O103": [1.81, 4.34, 2.19], "O104": [6.94, 6.92, 10.24], "O105": [2.96, 5.63, 8.12], "O106": [7.37, 9.47, 10.03], "O107": [9.83, 1.94, 9.12], "O108": [1.49, 0.99, 7.46], "O109": [4.17, 10.64, 2.01], "O110": [4.07, 4.28, 0.65], "O111": [4.7, 4.6, 6.67], "Lu112": [2.32, 0.38, 2.7]}}, "gap_in_hse06_ev": 5.51, "gap_in_r2scan_ev": 4.44, "levels": [{"charges": "0/−1", "above_valence_edge_in_hse06_ev": 0.72, "below_conduction_edge_in_hse06_ev": 4.79, "above_valence_edge_in_r2scan_ev": 0.04, "notes_on_hse06": ["Here the spin changes on the atoms beside the Lu, and hardly on the Lu itself."]}], "vertical_levels": [{"from_charge": "0", "to_charge": "−1", "above_valence_edge_in_hse06_ev": 2.41, "below_conduction_edge_in_hse06_ev": 3.1}], "states_in_hse06": [{"charge": "0", "unpaired_electrons": 1, "carriers": "on or beside the defect", "lowest_of_the_charges_tried_at_fermi_levels": "below 0.72 eV", "formation_energy_in_r2scan_ev": 2.56, "bonds_of_the_added_Lu": "O at 2.12, O at 2.17, O at 2.18, O at 2.23, O at 2.23, O at 2.24 Å", "atoms_with_most_spin": [{"atom": "O53", "spin": 0.73, "from_the_added_atom_angstrom": 2.2, "bonds": "Al at 1.92, Hf at 2.17, Lu at 2.24 Å"}, {"atom": "O59", "spin": 0.17, "from_the_added_atom_angstrom": 3.0, "bonds": "Al at 1.77, Al at 1.78, Al at 1.91 Å"}], "other_minima": [{"uncorrected_energy_over_this_in_hse06_ev": -0.46, "unpaired_electrons": 1, "carriers": "some trapped elsewhere in the film"}], "unpaired_electrons_tried_in_either_method": [1], "starts": {"HSE06": 3, "r²SCAN": 10}, "largest_force_ev_per_angstrom": 0.009, "relaxed_positions_of_atoms_that_moved_over_0.15_angstrom": {"Hf29": [10.09, 8.81, 2.62], "O59": [13.06, 9.43, 0.77], "O60": [-0.05, 8.43, 4.58], "O70": [2.98, 0.42, 4.76]}}, {"charge": "−1", "unpaired_electrons": 0, "lowest_of_the_charges_tried_at_fermi_levels": "above 0.72 eV", "formation_energy_in_r2scan_ev": 2.6, "correction_included_in_hse06_ev": 0.17, "bonds_of_the_added_Lu": "O at 2.14, O at 2.14, O at 2.19, O at 2.20, O at 2.22, O at 2.33 Å", "unpaired_electrons_tried_in_either_method": [0], "starts": {"HSE06": 2, "r²SCAN": 8}, "largest_force_ev_per_angstrom": 0.032, "relaxed_positions_of_atoms_that_moved_over_0.15_angstrom": {"O53": [1.28, 9.49, 2.95]}}]}